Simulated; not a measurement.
{"title": "Diffusion of Sb through RuTi, by Ru vacancies", "series": ["Guests in RuTi, on the Ru site", "Sb in intermetallic compounds, on a host atom's site"], "method": "Plane-wave PAW DFT in our DFT code, in a neutral periodic cell of the ideal crystal, of fixed size, at 0 K, with no zero-point energy or spin–orbit coupling. The learned potential PET-OMat-S 1.0 proposed starting structures, and gives none of the values. r²SCAN relaxed them with quicker settings: a 2×2×2 k-mesh, a smearing of 0.2 eV, coarser grids, larger cores for a host's late metals, and plane waves that fade out around 390 eV. r²SCAN's energies are single points at those structures, on a 5×5×5 mesh (interpolated from a coarser one) with that cutoff at 450 eV and a search for lower electronic and magnetic states, and are extrapolated from a smearing of 0.1 eV to none. PBEsol, RPBE and optB86b-vdW gave single points on the coarse mesh, with spin only where r²SCAN has moments and with those structures stretched to each one's own lattice, and take r²SCAN's correction for the mesh.", "search": "The potential found 6 forms and tried 33 paths between them. r²SCAN then made 9 relaxations, screened the saddles that could matter by single points, and made 6 climbing-image elastic bands, from bent starts. No saddle's vibrations were calculated. The search allows one vacancy, within 5.6 Å of the guest, and at most one host atom on a wrong site, so it leaves out clusters of vacancies. This is diffusion through the perfect lattice, while in a real film grain boundaries are often much faster.", "definitions": "The migration barrier is the highest saddle of the lowest path found on which the guest can travel without end, over the defect's lowest form. The pair has to travel as a whole, so the vacancy must also get round the guest, or leave it and come back. A binding energy is positive where the two attract. The activation energies are the highest saddle over the lone guest on its site, with and without the cost of making the vacancy, and hold at low temperature while few guests are paired. But where a vacancy costs less than the binding energy, most guests on these sites are paired in equilibrium, so the one with equilibrium vacancies counts from the pair, and equals the migration barrier. Clusters aren't allowed for. A guest that prefers another sort of site has to pay that difference too. A removed host atom goes to a reservoir at either of two limits. Each is where the host meets that pure element (hexagonal close-packed Ru; hexagonal close-packed Ti) or, if that comes first, where the other element's vacancies cost nothing. Each method has its own limits, which are named as in r²SCAN. These are outer bounds, which ignore antisites, the host's other compounds and any that the guest would form. A relaxation volume is by how much the defect would swell a free crystal, and directions are on the conventional cell's three axes.", "known_errors": "Against measurements, the main method's activation energies with equilibrium vacancies, taken at a pure element's chemical potential or midway between the two and not at these records' narrower limits, were 51% off on average (2.25 eV, and at worst 101% too high, for Mo in MoSi₂) for 10 cases in TiC, ZrC, NbC, NiAl, MoSi₂, TiSi₂, CoSi₂ and TiN, and 9 were too high. That misses our mark for the values. The other functionals erred alike. The cell's size and the search's limits explain a part. The rest, which wasn't tested, is probably that real samples are off stoichiometry, and diffuse by clusters of defects or along boundaries. So diffusion in a real film may be many decades faster. The barrier wasn't checked apart from the other terms. In tests, a final mesh 1.6 times as dense moved 9 barriers by 0.01 eV on average (0.4% of their size, and 0.03 eV at most), and 21 vacancies' formation energies by 0.03 eV on average (1.4% of their size, and 0.13 eV at most). Cells of twice the size moved 14 barriers by 0.09 eV on average (3.0% of their size, and 0.39 eV at most), and 12 vacancies' formation energies by 0.07 eV on average (2.3% of their size, and 0.29 eV at most). VASP in our DFT code's place moved 7 barriers by 0.01 eV on average (0.3% of their size, and 0.02 eV at most), and 4 vacancies' formation energies by 0.01 eV on average (0.3% of their size, and 0.02 eV at most). The search can miss a lower path or form. Of 53 routes that a test searched again, twice as hard and with other potentials, 4 ended with a saddle or a resting form over 0.1 eV lower, and 2 with one that much higher, by up to 23% of the barrier. Binding energies are less sure in proportion. The denser mesh moved 7 of them by 0.03 eV on average (9% of their size, and 0.06 eV at most), and the larger cells moved 10 by 0.04 eV (10%, and 0.14 eV at most).", "doubts": ["Some of these results are doubtful; see the notes after them."], "host": {"name": "RuTi", "structure": "CsCl type", "space_group": "Pm-3m (221)", "r²SCAN lattice constants, Å": [3.066, 3.066, 3.066], "r²SCAN bulk modulus, GPa": 229, "supercell": "108 sites, at least 13.01 Å from their images", "formation energy, eV per atom": {"r²SCAN": -0.85, "PBEsol": -0.75, "RPBE": -0.74, "optB86b-vdW": -0.76}, "r²SCAN mean Bader charges, e": {"Ru": -1.45, "Ti": 1.45}, "r²SCAN chemical potentials, in eV from the pure elements'": {"Ru-rich": {"Ru": 0.0, "Ti": -1.7}, "Ti-rich": {"Ru": -1.7, "Ti": 0.0}}}, "values": {"migration barrier, eV": {"r²SCAN": 4.39, "PBEsol": 4.22, "RPBE": 3.97, "optB86b-vdW": 4.06}, "vacancy's formation energy, eV": {"against pure Ru": {"r²SCAN": 2.89, "PBEsol": 2.72, "RPBE": 2.51, "optB86b-vdW": 2.67}, "Ru-rich": {"r²SCAN": 2.89, "PBEsol": 2.72, "RPBE": 2.51, "optB86b-vdW": 2.67}, "Ti-rich": {"r²SCAN": 1.19, "PBEsol": 1.21, "RPBE": 1.03, "optB86b-vdW": 1.14}}, "activation energy with equilibrium vacancies, eV": {"Ru-rich": {"r²SCAN": 6.89, "PBEsol": 6.66, "RPBE": 6.19, "optB86b-vdW": 6.48}, "Ti-rich": {"r²SCAN": 5.19, "PBEsol": 5.15, "RPBE": 4.71, "optB86b-vdW": 4.95}}, "binding energy of the lowest pair, eV": {"r²SCAN": 0.4, "PBEsol": 0.27, "RPBE": 0.3, "optB86b-vdW": 0.25}, "activation energy at a fixed concentration of vacancies, eV": {"r²SCAN": 4.0, "PBEsol": 3.94, "RPBE": 3.68, "optB86b-vdW": 3.81}, "r²SCAN binding energy of a pair 5.31 Å apart, partly with the quicker settings, eV": 0.18, "the path's highest hop that moves the guest": {"in which": "the guest moves 1.91 Å", "its top over the lowest pair, eV": {"r²SCAN": 1.52, "PBEsol": 1.49, "RPBE": 1.38, "optB86b-vdW": 1.41}}, "directions": "That barrier is for travel in all three dimensions.", "agreement": "r²SCAN, PBEsol, RPBE and optB86b-vdW put the migration barrier from 3.97 to 4.39 eV, a spread of 10% of r²SCAN's value."}, "rates": {"about": "Each is log₁₀ of a rate in s⁻¹, as ν exp(−E/kT) with that functional's energy. ν is 4.7 THz, the frequency in a sine-shaped well of the limiting hop's r²SCAN height, length and mass. That leaves out the entropy and the number of equivalent hops, which can add two or more decades, and an error of 0.1 eV is 0.75 decades at 400 °C.", "one pair's passages over the highest saddle": {"100 °C": {"r²SCAN": -46.7, "PBEsol": -44.3, "RPBE": -41.0, "optB86b-vdW": -42.2}, "400 °C": {"r²SCAN": -20.2, "PBEsol": -18.9, "RPBE": -17.1, "optB86b-vdW": -17.7}, "800 °C": {"r²SCAN": -8.0, "PBEsol": -7.1, "RPBE": -6.0, "optB86b-vdW": -6.4}}}, "the lowest form, in r²SCAN": {"form": "The guest is on a site of Ru, 0.01 Å from its centre. Empty site: Ru (3.1 Å from the guest).", "guest's nearest atoms' distances, Å": {"Ti": [2.75, 2.75, 2.75, 2.75, 2.76, 2.76, 2.76, 2.76], "Ru": [3.06, 3.06, 3.06, 3.06, 3.06]}, "guest's Bader charge, e": -1.14, "guest's Bader volume, Å³": 23.7, "guest's moment, μB": 0.0, "relaxation volume, Å³": 4.7, "atoms around the guest (x y z from it, Å)": "Ti -1.57 -1.57 1.62; Ti -1.57 1.57 1.62; Ti 1.57 1.57 1.62; Ti 1.57 -1.57 1.62; Ti -1.59 -1.60 -1.60; Ti -1.59 1.60 -1.60; Ti 1.60 1.60 -1.60; Ti 1.60 -1.60 -1.60; Ru 0.00 0.00 -3.06; Ru 0.00 3.06 -0.01; Ru -3.06 0.00 -0.01; Ru 0.00 -3.06 -0.01; Ru 3.06 0.00 -0.01"}, "the highest saddle, in r²SCAN": {"on a hop in which": "an atom of Ru moves 3.1 Å", "that atom's nearest atoms' distances, Å": {"Ti": [2.32, 2.33, 2.33, 2.34]}, "guest's nearest atoms' distances, Å": {"Ti": [2.74, 2.74, 2.76, 2.76, 2.78, 2.78, 2.8, 2.8], "Ru": [3.01, 3.03, 3.09, 3.09, 3.1, 3.38]}, "guest's Bader charge, e": -1.04, "guest's Bader volume, Å³": 22.8, "guest's moment, μB": 0.0, "relaxation volume, Å³": 9.5, "atoms around the guest (x y z from it, Å)": "Ti -1.56 -1.54 1.65; Ti -1.56 1.55 1.65; Ti 1.56 1.61 -1.60; Ti 1.56 -1.61 -1.60; Ti -1.64 1.59 -1.58; Ti -1.64 -1.59 -1.58; Ti 1.57 -1.76 1.50; Ti 1.57 1.76 1.51; Ru 3.01 0.00 0.00; Ru -0.04 0.00 -3.03; Ru -0.04 3.09 -0.01; Ru -0.04 -3.09 -0.01; Ru -3.10 0.00 0.01; Ru 1.50 0.00 3.03"}, "path": {"about": "Energies here are r²SCAN's with the quicker settings, over form A, which is the lowest with the final ones. These hops can be repeated without end, and each round advances the guest by 2.17 Å along [1 1 0] on average.", "forms": {"A": {"energy, eV": 0.0, "form": "The guest is on a site of Ru, 0.01 Å from its centre. Empty site: Ru (3.1 Å from the guest)."}, "B": {"energy, eV": 0.25, "form": "The guest is on a site of Ru, 0.03 Å from its centre. Empty site: Ru (4.3 Å from the guest)."}, "C": {"energy, eV": 1.53, "form": "The guest is on a site of Ru, 0.58 Å from its centre. Empty or shared sites: Ti (2.1 Å from the guest), Ru (3.9 Å from the guest). An atom of Ti (3.2 Å from the guest) lies off the sites, 2.63 Å from an atom of Ti."}, "D": {"energy, eV": 0.46, "form": "The guest is on a site of Ti, 0.16 Å from its centre. Empty or shared site: Ru (2.5 Å from the guest). An atom of Ti (2.7 Å from the guest) stands on a site of Ru."}}, "hops": [{"from": "A", "to": "B", "in which": "an atom of Ru moves 3.1 Å", "top, eV": 4.39}, {"from": "B", "to": "C", "in which": "an atom of Ti moves 1.78 Å", "top, eV": 1.64}, {"from": "C", "to": "D", "in which": "the guest moves 1.91 Å", "top, eV": 1.6}, {"from": "D", "to": "D", "in which": "an atom of Ti moves 2.55 Å and an atom of Ti moves 2.55 Å", "top, eV": 2.4}, {"from": "D", "to": "C", "in which": "the guest moves 1.91 Å", "top, eV": 1.6}, {"from": "C", "to": "B", "in which": "an atom of Ti moves 1.78 Å", "top, eV": 1.64}, {"from": "B", "to": "A", "in which": "an atom of Ru moves 3.1 Å", "top, eV": 4.39}]}, "notes_on_the_results": {"doubts": ["The final run for another saddle fell 0.12 eV into another electronic or magnetic state, and the atoms weren't relaxed again.", "A host atom's hop limits the path, and atoms can take wrong sites well under its top. Cycles with two host atoms on wrong sites weren't tried, so the barrier is an upper bound."]}, "run_times": ["r²SCAN relaxation of the perfect supercell, in our DFT code (108 atoms): 68 s on 16 vCPUs (AMD EPYC).", "r²SCAN single points at the full cutoff, on the fine mesh with a search for lower electronic states, and on the coarse mesh, in our DFT code, 2 runs (107 to 108 atoms): 961 to 1,206 s each on 16 vCPUs (AMD EPYC).", "single points in PBEsol, RPBE, optB86b-vdW, in our DFT code, 2 runs (107 to 108 atoms): 183 to 217 s each on 8 vCPUs (AMD EPYC).", "relaxations of a reference crystal or molecule in each functional, in our DFT code, 8 runs (2 to 6 atoms): 6 to 57 s each on 8 vCPUs (AMD EPYC).", "a search for forms and paths with the learned potential PET-OMat-S 1.0, which only proposes structures (107 atoms): 382 s on 8 vCPUs (AMD EPYC).", "a stretch of the search for the lowest path, which is many r²SCAN relaxations and elastic bands, in our DFT code (107 atoms): 143 s on one H100.", "r²SCAN single points at the full cutoff, on the fine mesh with a search for lower electronic states, and on the coarse mesh, in our DFT code, 4 runs (107 to 108 atoms): 40 to 72 s each on one H100.", "single points in PBEsol, RPBE, optB86b-vdW, in our DFT code, 2 runs (107 to 108 atoms): 11 to 45 s each on one H100.", "a search for single sites' forms with the learned potential PET-OMat-S 1.0, which only proposes structures, 2 runs (107 to 108 atoms): 37 to 382 s each on 4 vCPUs (AMD EPYC).", "r²SCAN relaxations of one site, in our DFT code, 2 runs (107 to 108 atoms): 60 to 106 s each on 8 vCPUs (AMD EPYC, AMD EPYC 9755)."]}